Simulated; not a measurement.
{"subject": "A step of wet etching: the Mo–O bond of MoO₂(OH)–OMoO₂OH, attacked in water by H₃PO₄, with no further water molecules", "context": "The cluster is a free molecule that stands for one site of MoO₃, as on the metal in an oxidising bath, with no lattice to hold it. A metal starts with at most four neighbours here, fewer than it has in many solids, and so may react far more easily than its film. Its levels include its uptake of water, which is taken to be fast, so they aren't like for like with a nonmetal's. It can take up only the case's own few waters, which it shares with any second metal, so it may still have too few. The etchant is met in hot phosphoric acid. Clusters and etchants are crossed systematically, so this needn't be a workable etch, and one step's rate isn't a film's etch rate.", "cluster_smiles": "[O]=[Mo](=[O])([OH])[O:2][Mo:1](=[O])(=[O])[OH]", "etchant_smiles": "[OH:3]P(O)(O)=O", "numbered_atoms": "1 is the centre, 2 leaves it, and 3 or an atom like it attacks. Protons on N, O, S and halogens are free to move, so the names are of the starting forms.", "total_charge": 0, "method": {"search": "A learned potential (OrbMol-v2), with a correction for the solvent that we fitted to DFT, searched at random for the complexes, intermediates and saddles, with protons passing directly or by way of the other molecules. It kept only paths on which the named etchant breaks the named bond, though a water may bind the centre too, and which leave the cluster's other bonds whole. So an attack by another of the molecules, on another bond or on a capping group may be faster. It also left out structures with a further bridge to a metal, which can be much lower. Most of that search ran on a quicker network that we taught to copy the potential, which then refined the lowest. A second search tried more of the waters on each metal, and other ways of sharing them and their protons, at the minima and saddles of the likelier paths, and a third did so again at those that then seemed to decide the barrier. DFT converged those that seemed clearly lower, and ωB97M-V chose among them. B3LYP-D4 binds each of a metal's ligands about 10 kJ/mol more weakly than ωB97M-V. That, and its liking for H₃O⁺, were then allowed for in choosing those forms, the paths and the side wells. All structures are closed shells, so no path by way of radicals, or of the solid's own electrons and holes, was searched.", "structures_and_vibrations": "B3LYP-D4 in PySCF, in a C-PCM continuum of water with SMD's radii (but at least 2 Å for metals), then converged the lowest candidates, followed each saddle downhill to both its ends by relaxations in short steps, and gave the vibrations, by differences of its forces. Its basis is def2-SVP on H to F, and def2-TZVP on heavier atoms without the main groups' f functions, with diffuse functions on N, chalcogens and halogens. Every structure, vibration and energy here is from DFT or beyond. ", "energies": "Final energies are single points by PySCF, in the def2-TZVPD basis with density fitting, in SMD's continuum of water at 25 °C, with SMD18's radii for Br and I and at least 2 Å for each metal. Elements past Kr have def2's scalar-relativistic core potentials, and there is no other relativity, no spin–orbit coupling and no counterpoise correction. The second continuum is C-PCM, with 1.2 times the van der Waals radii (1.32 Å for H, and at least 2.4 Å for metals) and no surface tensions. The values in a vacuum are on the same structures. There most ions with two or more negative charges don't bind their last electrons, which only the basis holds in. CCSD(T) is a composite estimate of its basis limit in a vacuum, with ωB97M-V's solvation energy added: Hartree–Fock in quadruple zeta, MP2's correlation extrapolated from triple and quadruple zeta (both by PySCF), and Psi4's DLPNO-CCSD(T) less its local MP2 in triple zeta, with its normal cut-offs, but for a tight one on pairs and looser ones on triples. The bases are jun-cc-pV(n+d)Z for H, B to F and Al to Cl, cc-pwCVnZ for the d block, and aug-cc-pwCVnZ less its highest diffuse shell for the heavier p block, with core potentials from Cu on. The d block's outer cores and the heavier p block's d shells are correlated, and other cores are frozen. On 14 small reactions of ours, the local approximation was 0.014 eV (0.6% of their mean size) from canonical CCSD(T) on average, and at most 0.04 eV (3%), and bound every complex a little too weakly.", "charges_and_bond_orders": "Charges, Wiberg's bond orders (both in intrinsic atomic orbitals) and frontier levels are ωB97M-V's in SMD. Atoms are numbered by their lines in that point's own structure, and angles are in degrees.", "free_energies": "A free energy adds to each method's energy the zero-point and thermal terms of a rigid rotor and harmonic oscillator, with Grimme's free-rotor entropy for soft modes, at 1 mol/L. Each state is the lowest arrangement that was found for it, with no symmetry number or entropy of conformers, so values are for one bond. Changes of conformer and of hydrogen bonds, the moves of protons away from an intermediate's centre or within the reactants' and products' complexes, and a metal's uptake of water are all taken to be fast.", "barriers_and_rates": "The barrier is the largest rise in free energy along the path, from the separate reactants, their complex, or any intermediate that is reached before that rise's top. B3LYP-D4, with estimated thermal terms, judges which minima off the path are so reached. But where such a minimum seemed deep enough to raise the barrier, and its way in lay within about 30 kJ/mol of that top, ωB97M-V at 25 °C settles it for all methods. Every method's barrier is along the path that is lowest by ωB97M-V, which needn't be its own lowest. Rates are Eyring's, with no tunnelling or recrossing. The continuum is that of pure water at 25 °C at every temperature, which is a rough stand-in for a hot or concentrated bath, and its own entropy is counted in the energy. Bringing molecules together costs a gas's entropy here, so a barrier from the separate reactants probably grows too fast with temperature, by roughly 15 kJ/mol in 100 K, and these rates give no reliable activation energy."}, "known_errors": "These calculations missed their check against measurements, in every method. On 31 measured rates of molecules in water, ωB97M-V's barriers are 13 kJ/mol (17%) off on average, which is over a hundredfold in rate. It orders 49 of 53 clearly different pairs of molecules' rates rightly, but its differences are about as far off as the measured ones are large. Against 19 etch rates of Si, Ge and their compounds, each taken as one site's barrier, it's 27 kJ/mol (30%) off, and orders only 16 of 21 clear pairs rightly, so it doesn't predict selectivities. Its 22 activation energies are 30 kJ/mol (51%) too low on average. No molecule tested an oxidation, fluoride's attack on Si, or any bond of Si or Ge but Si–O, and nothing tested HfO₂, ZrO₂, a low-k film or any III–V compound but AlN. For metals, ωB97M-V's barriers are 15 kJ/mol (29%) too low on average for eight exchanges on dissolved Al and Ga. Against nine etch rates of metals' oxides they are 44 (54%) too low, and order only 8 of 14 clear pairs rightly. In our own tests, three new searches in place of the one, with an earlier and less thorough way of following them up, moved 102 barriers by 4 kJ/mol (6%) on average, 13 of them by over 10, and by at most 26. Converging and vibrating the structures again in a triple-zeta basis on every atom moved 21 smaller cases' barriers by 1.2 kJ/mol (1.4%) on average, and by at most 4. The forces leave out the grid's response. Adding it, on a finer grid, moved 34 structures' free energies by 0.3 kJ/mol on average (0.4% of a typical barrier), and by at most 3.", "separate_reactants": {"about": "The zero of every level is the cluster alone at 1 mol/L, and the etchant together with its waters at 1 mol/L, each in the continuum. Its metal has taken up no more water there, so the other levels include any that it then binds.", "cluster": {"centre": "Mo6", "centre's_charge": 1.97, "centre's_neighbours": [{"atoms": "Mo6–O5", "group": "O(Mo), which leaves", "length_ang": 1.88, "bond_order": 0.76, "charge": -0.8, "hydrogen_bonds_accepted": 0}, {"atoms": "Mo6–O7", "group": "O", "length_ang": 1.697, "bond_order": 1.72, "charge": -0.62, "hydrogen_bonds_accepted": 0, "angle_from_the_leaving_atom": 110}, {"atoms": "Mo6–O8", "group": "O", "length_ang": 1.695, "bond_order": 1.73, "charge": -0.61, "hydrogen_bonds_accepted": 0, "angle_from_the_leaving_atom": 108}, {"atoms": "Mo6–O9", "group": "OH", "length_ang": 1.867, "bond_order": 0.87, "charge": -0.77, "hydrogen_bonds_accepted": 0, "angle_from_the_leaving_atom": 111}], "highest_filled_eV": -11.493, "lowest_empty_eV": -0.696, "imaginary_modes_counted_as_real_per_cm": ["28i"]}, "etchant_with_its_waters": {"molecules": "H₃PO₄", "highest_filled_eV": -11.412}}, "mechanism": "binding first: the metal takes a new group, beside its waters or in place of one, and the bond breaks afterwards", "lowest_path_found": [{"point": "the reactants' complex", "molecules": "Mo₂H₂O₇ + H₃PO₄", "free_energy_at_25_C_kJ_per_mol": {"ωB97M-V": 3.7, "PBE0-D3(BJ)": -8.8, "r²SCAN-D4": -5.9, "LC-ωPBE-D3(BJ)": -1.9, "ωB97M-V in C-PCM": 11.8}, "energy_without_thermal_terms_by_ωB97M-V_kJ_per_mol": -55.2, "centre": "Mo6", "centre's_charge": 1.97, "centre's_neighbours": [{"atoms": "Mo6–O5", "group": "O(Mo), which leaves", "length_ang": 1.875, "bond_order": 0.79, "charge": -0.79, "hydrogen_bonds_accepted": 0}, {"atoms": "Mo6–O7", "group": "O", "length_ang": 1.693, "bond_order": 1.76, "charge": -0.59, "hydrogen_bonds_accepted": 0, "angle_from_the_leaving_atom": 109}, {"atoms": "Mo6–O8", "group": "O", "length_ang": 1.693, "bond_order": 1.74, "charge": -0.6, "hydrogen_bonds_accepted": 0, "angle_from_the_leaving_atom": 109}, {"atoms": "Mo6–O9", "group": "OH", "length_ang": 1.887, "bond_order": 0.79, "charge": -0.75, "hydrogen_bonds_accepted": 1, "angle_from_the_leaving_atom": 111}]}, {"point": "saddle 1", "what": "Between the two ends of its descents, Mo6–O14 forms.", "unstable_mode_per_cm": "82i", "that_mode_mostly_changes": ["Mo6–O14"], "free_energy_at_25_C_kJ_per_mol": {"ωB97M-V": 9.2, "PBE0-D3(BJ)": 2.8, "r²SCAN-D4": 0.3, "LC-ωPBE-D3(BJ)": 7.1, "ωB97M-V in C-PCM": -1.3}, "energy_without_thermal_terms_by_ωB97M-V_kJ_per_mol": -50.9, "centre": "Mo6", "centre's_charge": 1.96, "centre's_neighbours": [{"atoms": "Mo6–O5", "group": "O(Mo), which leaves", "length_ang": 1.879, "bond_order": 0.76, "charge": -0.79, "hydrogen_bonds_accepted": 0}, {"atoms": "Mo6–O7", "group": "O", "length_ang": 1.69, "bond_order": 1.78, "charge": -0.57, "hydrogen_bonds_accepted": 0, "angle_from_the_leaving_atom": 107}, {"atoms": "Mo6–O8", "group": "O", "length_ang": 1.714, "bond_order": 1.6, "charge": -0.65, "hydrogen_bonds_accepted": 1, "angle_from_the_leaving_atom": 111}, {"atoms": "Mo6–O9", "group": "OH", "length_ang": 1.863, "bond_order": 0.9, "charge": -0.76, "hydrogen_bonds_accepted": 0, "angle_from_the_leaving_atom": 114}, {"atoms": "Mo6–O14", "group": "O(P)", "length_ang": 2.942, "bond_order": 0.05, "charge": -1.03, "hydrogen_bonds_accepted": 1, "angle_from_the_leaving_atom": 78}]}, {"point": "intermediate 1", "what": "an intermediate with the bond whole, and a new group other than water on the metal", "molecules": "Mo₂H₅PO₁₁", "free_energy_at_25_C_kJ_per_mol": {"ωB97M-V": -7.0, "PBE0-D3(BJ)": -8.3, "r²SCAN-D4": -9.7, "LC-ωPBE-D3(BJ)": -12.8, "ωB97M-V in C-PCM": -15.1}, "energy_without_thermal_terms_by_ωB97M-V_kJ_per_mol": -73.3, "centre": "Mo6", "centre's_charge": 1.93, "centre's_neighbours": [{"atoms": "Mo6–O5", "group": "O(Mo), which leaves", "length_ang": 1.919, "bond_order": 0.71, "charge": -0.78, "hydrogen_bonds_accepted": 0}, {"atoms": "Mo6–O7", "group": "O", "length_ang": 1.693, "bond_order": 1.79, "charge": -0.56, "hydrogen_bonds_accepted": 0, "angle_from_the_leaving_atom": 100}, {"atoms": "Mo6–O8", "group": "OH₂", "length_ang": 2.174, "bond_order": 0.33, "charge": -0.71, "hydrogen_bonds_accepted": 0, "angle_from_the_leaving_atom": 160}, {"atoms": "Mo6–O9", "group": "O", "length_ang": 1.689, "bond_order": 1.81, "charge": -0.55, "hydrogen_bonds_accepted": 0, "angle_from_the_leaving_atom": 103}, {"atoms": "Mo6–O14", "group": "O(P)", "length_ang": 2.01, "bond_order": 0.48, "charge": -0.97, "hydrogen_bonds_accepted": 0, "angle_from_the_leaving_atom": 84}]}, {"point": "saddle 2", "what": "Between the two ends of its descents, H19 moves from O13 to O5.", "unstable_mode_per_cm": "609i", "that_mode_mostly_changes": ["O13–H19", "O5–H19"], "free_energy_at_25_C_kJ_per_mol": {"ωB97M-V": 26.5, "PBE0-D3(BJ)": 23.2, "r²SCAN-D4": 18.1, "LC-ωPBE-D3(BJ)": 19.6, "ωB97M-V in C-PCM": 15.7}, "energy_without_thermal_terms_by_ωB97M-V_kJ_per_mol": -21.0, "centre": "Mo6", "centre's_charge": 1.93, "centre's_neighbours": [{"atoms": "Mo6–O5", "group": "OH(Mo), which leaves", "length_ang": 2.166, "bond_order": 0.33, "charge": -0.81, "hydrogen_bonds_accepted": 0}, {"atoms": "Mo6–O7", "group": "O", "length_ang": 1.693, "bond_order": 1.78, "charge": -0.57, "hydrogen_bonds_accepted": 0, "angle_from_the_leaving_atom": 89}, {"atoms": "Mo6–O8", "group": "O", "length_ang": 1.694, "bond_order": 1.76, "charge": -0.59, "hydrogen_bonds_accepted": 0, "angle_from_the_leaving_atom": 91}, {"atoms": "Mo6–O9", "group": "OH", "length_ang": 1.894, "bond_order": 0.83, "charge": -0.77, "hydrogen_bonds_accepted": 0, "angle_from_the_leaving_atom": 161}, {"atoms": "Mo6–O12", "group": "O(P)", "length_ang": 2.05, "bond_order": 0.43, "charge": -0.97, "hydrogen_bonds_accepted": 0, "angle_from_the_leaving_atom": 78}], "other_changing_bonds": [{"atoms": "O5–H19", "length_ang": 1.166, "bond_order": 0.45}, {"atoms": "O13–H19", "length_ang": 1.248, "bond_order": 0.37}]}, {"point": "intermediate 2", "what": "an intermediate with the bond whole, and a new group other than water on the metal", "molecules": "Mo₂H₅PO₁₁", "free_energy_at_25_C_kJ_per_mol": {"ωB97M-V": 20.9, "PBE0-D3(BJ)": 20.8, "r²SCAN-D4": 18.9, "LC-ωPBE-D3(BJ)": 16.6, "ωB97M-V in C-PCM": 13.1}, "energy_without_thermal_terms_by_ωB97M-V_kJ_per_mol": -37.1, "centre": "Mo6", "centre's_charge": 1.94, "centre's_neighbours": [{"atoms": "Mo6–O5", "group": "OH(Mo), which leaves", "length_ang": 2.609, "bond_order": 0.1, "charge": -0.8, "hydrogen_bonds_accepted": 0}, {"atoms": "Mo6–O7", "group": "O", "length_ang": 1.692, "bond_order": 1.75, "charge": -0.59, "hydrogen_bonds_accepted": 0, "angle_from_the_leaving_atom": 81}, {"atoms": "Mo6–O8", "group": "O", "length_ang": 1.689, "bond_order": 1.8, "charge": -0.55, "hydrogen_bonds_accepted": 0, "angle_from_the_leaving_atom": 173}, {"atoms": "Mo6–O9", "group": "OH", "length_ang": 1.874, "bond_order": 0.87, "charge": -0.76, "hydrogen_bonds_accepted": 0, "angle_from_the_leaving_atom": 76}, {"atoms": "Mo6–O10", "group": "O(P)", "length_ang": 1.937, "bond_order": 0.59, "charge": -0.92, "hydrogen_bonds_accepted": 0, "angle_from_the_leaving_atom": 74}]}, {"point": "saddle 3", "what": "Between the two ends of its descents, Mo6–O5 breaks.", "unstable_mode_per_cm": "48i", "that_mode_mostly_changes": ["O5–Mo6"], "free_energy_at_25_C_kJ_per_mol": {"ωB97M-V": 28.8, "PBE0-D3(BJ)": 24.3, "r²SCAN-D4": 25.3, "LC-ωPBE-D3(BJ)": 23.7, "ωB97M-V in C-PCM": 29.1}, "energy_without_thermal_terms_by_ωB97M-V_kJ_per_mol": -29.6, "centre": "Mo6", "centre's_charge": 1.96, "centre's_neighbours": [{"atoms": "Mo6–O5", "group": "OH(Mo), which leaves", "length_ang": 3.141, "bond_order": 0, "charge": -0.79, "hydrogen_bonds_accepted": 1}, {"atoms": "Mo6–O7", "group": "O", "length_ang": 1.693, "bond_order": 1.75, "charge": -0.6, "hydrogen_bonds_accepted": 0, "angle_from_the_leaving_atom": 79}, {"atoms": "Mo6–O8", "group": "O", "length_ang": 1.689, "bond_order": 1.78, "charge": -0.57, "hydrogen_bonds_accepted": 0, "angle_from_the_leaving_atom": 167}, {"atoms": "Mo6–O9", "group": "OH", "length_ang": 1.861, "bond_order": 0.91, "charge": -0.75, "hydrogen_bonds_accepted": 0, "angle_from_the_leaving_atom": 60}, {"atoms": "Mo6–O10", "group": "O(P)", "length_ang": 1.911, "bond_order": 0.64, "charge": -0.9, "hydrogen_bonds_accepted": 0, "angle_from_the_leaving_atom": 77}]}, {"point": "the products' complex", "molecules": "MoH₃PO₇ + MoH₂O₄", "free_energy_at_25_C_kJ_per_mol": {"ωB97M-V": 13.9, "PBE0-D3(BJ)": 2.8, "r²SCAN-D4": 6.3, "LC-ωPBE-D3(BJ)": 7.4, "ωB97M-V in C-PCM": 23.9}, "energy_without_thermal_terms_by_ωB97M-V_kJ_per_mol": -44.6, "centre": "Mo6", "centre's_charge": 1.96, "centre's_neighbours": [{"atoms": "Mo6–O5", "group": "OH(Mo), which leaves", "length_ang": 4.183, "bond_order": 0, "charge": -0.75, "hydrogen_bonds_accepted": 0}, {"atoms": "Mo6–O7", "group": "O", "length_ang": 1.696, "bond_order": 1.74, "charge": -0.6, "hydrogen_bonds_accepted": 0}, {"atoms": "Mo6–O8", "group": "O", "length_ang": 1.691, "bond_order": 1.75, "charge": -0.6, "hydrogen_bonds_accepted": 0}, {"atoms": "Mo6–O9", "group": "OH", "length_ang": 1.844, "bond_order": 0.96, "charge": -0.75, "hydrogen_bonds_accepted": 0}, {"atoms": "Mo6–O14", "group": "O(P)", "length_ang": 1.917, "bond_order": 0.64, "charge": -0.9, "hydrogen_bonds_accepted": 0}]}], "barrier": {"at_25_C_kJ_per_mol": {"ωB97M-V": 35.9, "PBE0-D3(BJ)": 33.2, "r²SCAN-D4": 35.0, "LC-ωPBE-D3(BJ)": 36.5, "ωB97M-V in C-PCM": 44.2}, "range_over_the_methods_kJ_per_mol": 11.0, "that_range_as_percent_of_ωB97M-V's_barrier": 31, "by_ωB97M-V_it_runs": "from intermediate 1 to saddle 3", "its_parts_by_ωB97M-V_kJ_per_mol": {"energy_in_a_vacuum": 58.1, "the_continuum": -14.4, "zero_point_energy": -6.6, "thermal_enthalpy": 0.0, "minus_T_times_entropy": -1.3}, "the_same_rise_by_the_structures'_B3LYP-D4_kJ_per_mol": 33.1}, "rates": [{"celsius": 25, "barrier_by_ωB97M-V_kJ_per_mol": 35.9, "log10_of_the_rate_per_second_with_1_mol_per_L_of_etchant": {"ωB97M-V": 6.5, "PBE0-D3(BJ)": 7.0, "r²SCAN-D4": 6.7, "LC-ωPBE-D3(BJ)": 6.4, "ωB97M-V in C-PCM": 5.1}}, {"celsius": 80, "barrier_by_ωB97M-V_kJ_per_mol": 39.4, "log10_of_the_rate_per_second_with_1_mol_per_L_of_etchant": {"ωB97M-V": 7.0, "PBE0-D3(BJ)": 7.7, "r²SCAN-D4": 7.6, "LC-ωPBE-D3(BJ)": 7.5, "ωB97M-V in C-PCM": 6.3}}, {"celsius": 160, "barrier_by_ωB97M-V_kJ_per_mol": 54.9, "log10_of_the_rate_per_second_with_1_mol_per_L_of_etchant": {"ωB97M-V": 6.3, "PBE0-D3(BJ)": 6.9, "r²SCAN-D4": 6.8, "LC-ωPBE-D3(BJ)": 7.0, "ωB97M-V in C-PCM": 6.3}}], "another_path": {"mechanism": "binding first: the metal takes a new group, beside its waters or in place of one, and the bond breaks afterwards", "points": ["the reactants' complex", "saddle 1", "intermediate 1", {"point": "saddle 4", "what": "Between the two ends of its descents, Mo6–O5 breaks.", "unstable_mode_per_cm": "32i", "that_mode_mostly_changes": ["O5–Mo6"], "free_energy_at_25_C_kJ_per_mol": {"ωB97M-V": 30.2, "PBE0-D3(BJ)": 24.7, "r²SCAN-D4": 25.7, "LC-ωPBE-D3(BJ)": 25.3, "ωB97M-V in C-PCM": 27.0}, "energy_without_thermal_terms_by_ωB97M-V_kJ_per_mol": -25.1, "centre": "Mo6", "centre's_charge": 1.96, "centre's_neighbours": [{"atoms": "Mo6–O5", "group": "O(Mo), which leaves", "length_ang": 3.134, "bond_order": 0.03, "charge": -0.67, "hydrogen_bonds_accepted": 1}, {"atoms": "Mo6–O7", "group": "O", "length_ang": 1.689, "bond_order": 1.77, "charge": -0.59, "hydrogen_bonds_accepted": 0, "angle_from_the_leaving_atom": 73}, {"atoms": "Mo6–O8", "group": "O", "length_ang": 1.69, "bond_order": 1.78, "charge": -0.58, "hydrogen_bonds_accepted": 0, "angle_from_the_leaving_atom": 166}, {"atoms": "Mo6–O9", "group": "OH", "length_ang": 1.864, "bond_order": 0.9, "charge": -0.75, "hydrogen_bonds_accepted": 0, "angle_from_the_leaving_atom": 61}, {"atoms": "Mo6–O12", "group": "O(P)", "length_ang": 1.916, "bond_order": 0.63, "charge": -0.9, "hydrogen_bonds_accepted": 0, "angle_from_the_leaving_atom": 84}]}, "the products' complex"], "barrier_at_25_C_kJ_per_mol": {"ωB97M-V": 37.3, "PBE0-D3(BJ)": 33.6, "r²SCAN-D4": 35.4, "LC-ωPBE-D3(BJ)": 38.2, "ωB97M-V in C-PCM": 42.1}}, "net_reaction": {"about": "That bond's reaction with the neutral reagent, between separate molecules in the continuum with no explicit water, each at 1 mol/L but for water, which is pure. Against eight measured equilibria, ωB97M-V's net reactions are 28 kJ/mol (109%) too favourable for the four in which HF replaces a borate's OH, and 6 (47%) off on average for the rest.", "smiles": "O=P(O)(O)O + [O]=[Mo](=[O])([OH])[O][Mo](=[O])(=[O])[OH] >> O=P(O)(O)[O][Mo](=[O])(=[O])[OH] + [O]=[Mo](=[O])([OH])[OH]", "free_energy_at_25_C_kJ_per_mol": {"ωB97M-V": 11.1, "PBE0-D3(BJ)": 13.2, "r²SCAN-D4": 13.8, "LC-ωPBE-D3(BJ)": 11.1, "CCSD(T)": 18.6, "ωB97M-V in C-PCM": 16.7}, "energy_without_thermal_terms_by_ωB97M-V_kJ_per_mol": 11.8}, "other_saddles_or_held_points": {"about": "These are the structures' own B3LYP-D4 energies, with no thermal terms, above the reactants' complex. None is on the paths above.", "list": [{"between": ["the reactants' complex", "a side reaction's product"], "is_a_saddle": true, "energy_kJ_per_mol": 10.1, "changing_bonds_ang": ["Mo–O 3.26"]}]}, "starts_in_the_search": 10538, "series": ["MO₂(OH)–OMO₂OH, in which what changes is the element M", "MoO₂(OH)–OMoO₂OH with each etchant"], "structures_ang": {"the separate cluster": ["O 0.013 0.832 -2.370", "Mo 0.244 -0.690 -1.662", "O 1.974 -1.318 -1.981", "O -0.847 -1.778 -2.377", "O -0.124 -0.597 0.179", "Mo -0.273 0.577 1.640", "O 0.750 1.913 1.423", "O 0.221 -0.248 3.037", "O -2.016 1.222 1.820", "H 2.702 -0.685 -2.125", "H -2.645 0.774 2.417"], "the reactants' complex": ["O -2.475 0.034 -0.674", "Mo -2.290 -0.407 0.971", "O -3.812 -0.738 1.647", "O -1.506 0.993 1.859", "O -1.181 -1.930 1.061", "Mo 0.432 -2.555 0.336", "O 0.735 -4.107 0.939", "O 0.291 -2.658 -1.348", "O 1.853 -1.373 0.719", "O 1.441 2.851 -1.788", "P 0.842 1.719 -0.869", "O -0.117 0.879 -1.791", "O 0.178 2.224 0.363", "O 2.142 0.883 -0.643", "H -0.824 1.521 1.305", "H 2.431 -1.520 1.491", "H 0.806 3.536 -2.063", "H 2.043 0.041 -0.110", "H -0.990 0.606 -1.407"], "saddle 1": ["O 1.099 -2.074 0.194", "Mo -0.589 -2.298 0.031", "O -1.308 -2.018 1.533", "O -0.881 -4.051 -0.521", "O -1.295 -1.097 -1.220", "Mo -1.238 0.654 -1.899", "O -2.076 0.654 -3.366", "O 0.377 1.116 -2.240", "O -2.095 1.914 -0.826", "O 1.588 2.415 2.120", "P 1.235 1.306 1.061", "O 2.027 0.044 1.569", "O 1.962 1.885 -0.207", "O -0.207 1.034 0.830", "H -1.638 -4.559 -0.171", "H -1.566 2.009 0.005", "H 1.359 2.211 3.044", "H 1.761 -0.801 1.115", "H 1.486 1.656 -1.050"], "intermediate 1": ["O -2.826 -0.675 0.818", "Mo -2.454 0.781 0.027", "O -1.462 1.863 1.225", "O -3.915 1.539 -0.371", "O -1.530 0.439 -1.556", "Mo 0.160 -0.389 -1.933", "O 0.828 0.772 -2.969", "O 2.167 -1.166 -1.622", "O -0.285 -1.721 -2.871", "O 0.961 0.970 1.887", "P 1.190 -0.462 1.286", "O 0.707 -1.520 2.360", "O 2.614 -0.720 0.954", "O 0.245 -0.600 0.064", "H 0.058 1.362 1.705", "H 2.834 -0.865 -2.264", "H -1.631 2.822 1.275", "H -0.203 -1.404 2.688", "H 2.542 -1.026 -0.702"], "saddle 2": ["O -0.589 0.081 3.797", "Mo -1.564 0.243 2.418", "O -2.774 -0.947 2.459", "O -2.383 1.924 2.378", "O -0.511 -0.041 0.882", "Mo 1.254 1.033 0.233", "O 1.931 0.791 1.767", "O 0.408 2.501 0.244", "O 2.853 1.470 -0.683", "O 0.948 -2.777 -1.858", "P 0.102 -1.462 -1.756", "O 0.956 -0.273 -1.319", "O -1.021 -1.704 -0.773", "O -0.391 -1.240 -3.233", "H -1.944 2.684 2.804", "H 2.785 1.787 -1.602", "H 1.682 -2.779 -2.501", "H -0.884 -0.415 -3.400", "H -0.857 -0.875 0.144"], "intermediate 2": ["O -0.931 -2.526 0.067", "Mo -2.126 -1.323 -0.052", "O -3.618 -2.049 -0.416", "O -2.301 -0.443 1.565", "O -1.574 -0.137 -1.431", "Mo 0.886 0.714 -1.625", "O 0.088 2.035 -2.320", "O 2.529 1.105 -1.642", "O 0.845 -0.819 -2.703", "O 0.512 0.558 0.269", "P 1.064 0.477 1.726", "O 1.882 1.798 1.994", "O 2.166 -0.642 1.788", "O -0.015 0.191 2.698", "H -1.456 -0.219 2.072", "H -0.013 -1.082 -3.086", "H -2.223 0.291 -2.017", "H 1.376 2.630 1.954", "H 2.908 -0.559 1.161"], "saddle 3": ["O -0.848 -2.433 0.083", "Mo -2.156 -1.365 -0.104", "O -3.598 -2.258 -0.239", "O -2.300 -0.280 1.386", "O -1.828 -0.375 -1.684", "Mo 1.076 0.819 -1.611", "O 0.207 2.115 -2.271", "O 2.722 1.150 -1.800", "O 0.738 -0.755 -2.544", "O 0.633 0.683 0.243", "P 1.106 0.485 1.719", "O 1.981 1.740 2.096", "O 2.136 -0.699 1.758", "O -0.037 0.215 2.618", "H -1.460 -0.076 1.910", "H -0.232 -0.914 -2.620", "H -2.566 -0.022 -2.212", "H 1.515 2.597 2.105", "H 2.909 -0.626 1.168"], "the products' complex": ["O -0.327 0.522 2.323", "Mo -0.861 -1.073 2.000", "O -1.151 -1.882 3.461", "O -2.455 -0.965 0.982", "O 0.460 -1.968 1.090", "Mo -0.893 0.267 -2.176", "O -1.204 0.839 -3.742", "O -0.637 -1.403 -2.252", "O -2.363 0.622 -1.121", "O 1.520 1.769 0.796", "P 1.861 0.921 -0.479", "O 2.169 -0.506 -0.201", "O 3.014 1.722 -1.185", "O 0.679 1.118 -1.483", "H -3.181 -1.601 1.116", "H -2.504 0.021 -0.326", "H 0.843 1.355 1.398", "H 1.143 -1.430 0.557", "H 3.888 1.672 -0.757"], "saddle 4": ["O -2.840 1.412 2.842", "Mo -1.727 0.913 1.659", "O -0.260 2.031 1.780", "O -2.470 0.969 -0.060", "O -1.269 -0.708 1.960", "Mo 0.508 -2.269 -0.096", "O 1.332 -2.308 1.379", "O 1.217 -3.430 -1.099", "O -1.278 -2.761 0.102", "O 0.746 1.738 -1.897", "P 1.563 0.767 -0.965", "O 0.719 -0.546 -0.906", "O 1.828 1.410 0.339", "O 2.932 0.409 -1.657", "H -3.204 1.578 -0.259", "H -1.711 -2.318 0.865", "H 0.446 1.377 -2.751", "H 2.885 -0.058 -2.511", "H 0.583 1.796 1.274"]}, "run_times": ["search by a learned potential (OrbMol-v2) plus a model of solvation, 5 runs (11 to 19 atoms): 102 to 1,402 s each on 16 vCPUs (AMD EPYC).", "convergence of saddles, with the descents to their ends, by B3LYP-D4 in C-PCM water, in PySCF, 6 runs (19 atoms): 1,226 to 1,628 s each on 8 vCPUs (AMD EPYC, Intel Xeon).", "relaxation of the lowest candidates by B3LYP-D4 in C-PCM water, in PySCF, 10 runs (11 to 19 atoms): 92 to 1,404 s each on 8 vCPUs (AMD EPYC, Intel Xeon).", "vibrations by B3LYP-D4 in C-PCM water, in PySCF, 12 runs (11 to 19 atoms): 150 to 1,087 s each on 16 vCPUs (AMD EPYC, Intel Xeon).", "def2-TZVPD single points in PySCF, in four functionals in SMD water, and in ωB97M-V also in C-PCM and a vacuum, 12 runs (19 atoms): 611 to 998 s each on 8 vCPUs (AMD EPYC, Intel Xeon).", "search by a learned potential (OrbMol-v2) plus a model of solvation, 2 runs (7 to 8 atoms): 157 to 161 s each on 4 vCPUs (AMD EPYC).", "relaxation of the lowest candidates by B3LYP-D4 in C-PCM water, in PySCF, 2 runs (7 to 8 atoms): 66 to 100 s each on 4 vCPUs (AMD EPYC).", "vibrations by B3LYP-D4 in C-PCM water, in PySCF, 2 runs (7 to 8 atoms): 68 to 79 s each on 4 vCPUs (AMD EPYC).", "def2-TZVPD single points in PySCF, in four functionals in SMD water, and in ωB97M-V also in C-PCM and a vacuum, 4 runs (7 to 12 atoms): 109 to 608 s each on 4 vCPUs (AMD EPYC, Intel Xeon)."]}